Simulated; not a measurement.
{"formula": "Er6MnBi2", "space_group": "P-62m", "property": "Bader charges", "method": {"name": "r²SCAN+rVV10, with Bader's analysis of the density", "program": "our DFT code", "known_error": "In our tests on ten compounds of lanthanides with 4f in the core, our DFT code's charge on the lanthanide was 0.03 to 0.08 e higher than VASP's, and no other element's differed by more."}, "notes": ["Sites are numbered by element in the order of the structure's list, and are given only where an element's atoms differ by 0.05 e or more.", "A Bader charge is not an oxidation state: in a salt it's usually smaller, and in an alloy it also counts how the atoms share the space.", "Our own script averages the atoms' charges, and gives any maximum of the density on a bond between two like atoms of a non-metal or metalloid to those atoms.", "Electrons between the atoms, as in an electride, count as an atom's unless the density has a maximum there.", "The values leave out spin–orbit coupling.", "The remaining notes are on the crystal's structure and ground state.", "Er is calculated as trivalent, with its 4f electrons held in the core, so their moment and levels are left out. Its PAW file is pslibrary's, regenerated with an added f projector that was set by agreement with VASP.", "The ground state's values with spin–orbit coupling are our DFT code's without it, plus the changes that VASP finds in r²SCAN, since our DFT code can't add it with our PAW files that hold 4f electrons in the core.", "r²SCAN+rVV10 can give a metal moments that are too large, or that the real one lacks, and can choose the wrong order."], "structure": {"cell": {"a": 8.113, "c": 4.307}, "sites": [["Er", "3f", 0.3975, 0, 0], ["Er", "3g", 0.7635, 0, 0.5], ["Mn", "1a", 0, 0, 0], ["Bi", "2d", "1/3", "2/3", 0.5]], "relaxed_in": "r²SCAN+rVV10", "starting_structure": "a calculated one from the Materials Project"}, "values": {"mean_charges_e": {"Er": 1.07, "Mn": -2.47, "Bi": -1.97}, "charges_of_unlike_sites_e": {"Er1": 1.17, "Er2": 0.96}, "mean_basin_volumes_Å3": {"Er": 21.4, "Mn": 33.9, "Bi": 41.6}}, "ground_state": {"method": "r²SCAN+rVV10", "program": "our DFT code", "energy_above_hull_meV_per_atom": 0, "magnetic_order_without_4f_moments": "ferrimagnetic"}, "run_times": {"this_property": ["Our DFT code, r²SCAN+rVV10 single point with Bader charges (9 atoms, 432 k-points, spin-polarised): 49 s on 16 vCPUs (AMD EPYC)."]}}